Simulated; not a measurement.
{"formula": "Cu3AsS4", "space_group": "Pmn2_1", "property": "point defect", "of": {"defect": "Nd on Cu's site", "site": ["Cu", "2a", 0, 0.1595, 0]}, "method": {"name": "HSE06 supercell at one k-point, with the atoms held where r²SCAN left them after a search in PBEsol, and corrected for its size, with the 4f electrons of Nd held in the core, as many as Nd³⁺ has", "program": "VASP 6.6.1, with our DFT code for the band gap and the permittivities, and pydefect 0.10.1 for the correction", "known_error": "This sort of defect wasn't checked systematically, but donors' levels deeper than 0.1 eV were 0.3 eV from measured ones on average, and anion vacancies' 0.5 eV; any level at which the 4f shell of Nd gains or loses an electron is missing, and so is any charge that needs one."}, "notes": ["Only the nearest neighbours are listed, so longer bonds may be left out.", "The remaining notes are on the crystal's structure and ground state.", "r²SCAN puts Cu's and Ag's filled d levels too high, so such a compound's gap is typically 0.6 to 1.1 eV too narrow, and can close."], "caution": "Some of these results are doubtful; see the notes after them.", "structure": {"cell": {"a": 7.373, "b": 6.407, "c": 6.127}, "sites": [["Cu", "2a", 0, 0.1595, 0], ["Cu", "4b", 0.2494, 0.3285, 0.5047], ["As", "2a", 0, 0.83, 0.498], ["S", "2a", 0, 0.1575, 0.3719], ["S", "2a", 0, 0.8268, 0.8646], ["S", "4b", 0.2489, 0.6626, 0.3747]], "relaxed_in": "r²SCAN", "starting_structure": "a measured one from the Crystallography Open Database"}, "values": {"host_band_gap_eV": 0.94}, "ground_state": {"method": "r²SCAN", "program": "our DFT code", "energy_above_hull_meV_per_atom": 24, "magnetic_order": "none"}, "notes_on_the_results": {"notes": ["Charges from +2 to 0 were calculated, in a supercell of 64 atoms whose images lie 11.5 Å apart. There, at one mean-value k-point, away from Γ, VASP relaxed ten defect structures with PBEsol, and then, with r²SCAN, the best at each charge that the defect held. A relaxation stops, often at its first step in the second functional, once it is predicted to gain under 4 meV more in the first or 8 meV in the second, and that gain is counted. One that runs out of steps may have up to 50 meV left. The size correction (after Kumagai and Oba) uses a static permittivity of 13.2 to 14.4 by axis, from our DFT code's perturbation theory with r²SCAN. That functional gives this crystal a direct gap of only 0.16 eV, so the permittivity is a rough one, from a coarse k-mesh that avoids the points of high symmetry. Of two sites it is on the one that is lowest at a charge of +2, by 0.18 eV in PBEsol. Its other charges were started only there, and on another site its levels may differ.", "VASP then ran HSE06 on two of the defect's structures and on the perfect cell, with the atoms held. Those are the states that were stable in r²SCAN or might become so, and the hybrid hasn't tested any other charge. The valence-band top is the perfect cell's highest level, moved by r²SCAN's step from its k-point to the true top, and the gap of 0.9 eV is HSE06's by our DFT code.", "As the Fermi level rises through the gap, the defect's charge seems to go from +2 to 0. (+2/0) isn't settled: at a charge of +1, not every starting structure settled in the search for a distortion that traps its electron. Whatever that state's energy, the charges +2 and 0 cross 0.55 eV above the valence-band top and 0.39 eV below the conduction-band bottom. The charge of 0 may not be stable at all, since the state at a charge of +1 may lie lower. No negative state was found to be stable in the gap.", "Counting from the valence-band top, the study from r²SCAN's energies, in the same gap, has (+2/0) unsettled at 0.43 eV.", "At a charge of +2, it has 4 S at 2.69 to 2.76 Å, where Cu had 4 S at 2.28 to 2.31 Å, and lies 0.5 Å off the site. At a charge of 0, it has 5 S at 2.65 to 2.96 Å, where Cu had 4 S at 2.28 to 2.31 Å, and lies 0.7 Å off the site.", "The 4f electrons of Nd are held in the core, so any band edge, level or trapping that they would bring is left out. No run was made at a negative charge, since the search stops where PBEsol shows no level of the defect's own for more electrons, so such a state isn't ruled out. Not every starting structure settled in the search for a distortion that traps an electron at a charge of +2, so a lower state at a charge of +1 may have been missed.", "Another form of this crystal is 2 meV per atom lower, so this one may be unstable to a distortion that this supercell can't hold."]}, "run_times": {"this_property": ["Our DFT code, r²SCAN single point (16 atoms, 36 k-points): 14 s on 4 vCPUs (AMD EPYC).", "Our DFT code, HSE06 single point with band energies, 2 runs (16 atoms, 54 k-points): 2.5 min (bands at 2 k-points) and 2.8 min (bands at 4 k-points) on 16 vCPUs (AMD EPYC).", "Our DFT code, HSE06 single point (16 atoms, 54 k-points): 87 s on 16 vCPUs (AMD EPYC).", "Our DFT code, r²SCAN single point with band energies (16 atoms, 64 k-points, bands at 4 k-points): 14 s on 4 vCPUs (AMD EPYC).", "Our DFT code, r²SCAN DFPT permittivity and Born charges with their ground state (16 atoms, 36 k-points): 4.2 min on 16 vCPUs (AMD EPYC).", "Our DFT code, r²SCAN DFPT Γ-point phonons with their ground state (16 atoms, 36 k-points): 45 min on 16 vCPUs (AMD EPYC).", "pydefect, finite-size charge corrections, 7 runs: 2 to 3 s each on 4 vCPUs, summing to 18 s.", "Its runs, timed or not, include those on the perfect crystal, and the semilocal search for the defect's structures."]}}